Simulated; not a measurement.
{"formula": "CaPdAl", "space_group": "Pbcm", "property": "Bader charges", "method": {"name": "r²SCAN, with Bader's analysis of the density", "program": "our DFT code", "known_error": "In our tests on over 100 crystals, our DFT code's and VASP's mean charges of an element differed by 0.01 e in the median, and by about 0.3 e at most, in perchlorates, where our DFT code's match a calculation with all the electrons."}, "notes": ["A Bader charge is not an oxidation state: in a salt it's usually smaller, and in an alloy it also counts how the atoms share the space.", "Our own script averages the atoms' charges, and gives any maximum of the density on a bond between two like atoms of a non-metal or metalloid to those atoms.", "Electrons between the atoms, as in an electride, count as an atom's unless the density has a maximum there."], "structure": {"cell": {"a": 5.707, "b": 7.858, "c": 5.578}, "sites": [["Ca", "4d", 0.1371, 0.0993, 0.25], ["Pd", "4d", 0.3729, 0.476, 0.25], ["Al", "4c", 0.6045, 0.25, 0]], "relaxed_in": "r²SCAN", "starting_structure": "a calculated one from the Materials Project"}, "values": {"mean_charges_e": {"Ca": 1.34, "Pd": -2.34, "Al": 1.0}, "mean_basin_volumes_Å3": {"Ca": 14.9, "Pd": 32.6, "Al": 15.0}}, "ground_state": {"method": "r²SCAN", "program": "our DFT code", "energy_above_hull_meV_per_atom": 0, "magnetic_order": "none"}, "run_times": {"this_property": ["Our DFT code, r²SCAN single point with Bader charges (12 atoms, 350 k-points): 25 s on 4 vCPUs (AMD EPYC)."]}}